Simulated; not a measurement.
{"formula": "LaTiAs2", "space_group": "R-3m", "property": "magnetic ground state among collinear orders", "method": {"name": "r²SCAN", "program": "dft", "known_error": "On metals with no moment on V to Ni or in an f shell in our tests, it told rightly whether a magnet has a net moment or is an antiferromagnet in 4 of 7, gave moments to 7 of 18 that have no magnetic order, and made weak magnets' moments several times too large. Its competing phases and elements may have used any of our builds. Put on one zero, their energies agreed within 0.13 meV per atom in nine of ten, but about one magnetic run in fifty ended in another state."}, "notes": ["The moments are spins alone, and a site's is that within a sphere whose radius is about 0.4 of its atom's shortest bond."], "caution": "Some of these results are doubtful; see the notes after them.", "structure": {"cell": {"a": 3.991, "c": 19.745}, "sites": [["La", "3a", 0, 0, 0], ["Ti", "3b", 0, 0, 0.5], ["As", "6c", 0, 0, 0.2353]], "relaxed_in": "r²SCAN", "starting_structure": "a calculated one from the Alexandria database"}, "values": {"magnetic_order": "antiferromagnetic", "kind_of_order_is_decided_in_this_method": false, "net_moment_μB_per_formula_unit": 0.0, "site_moments_μB": {"Ti": [0.38, -0.38]}, "list_of_orders": [{"order": "the ground state's order (spins opposed in all of the Ti–Ti pairs at 6.98 Å)", "energy_meV_per_magnetic_atom": -5.3}, {"order": "parallel spins", "energy_meV_per_magnetic_atom": 0}, {"order": "no moments", "energy_meV_per_magnetic_atom": 2.2}]}, "ground_state": {"method": "r²SCAN", "program": "dft", "energy_above_hull_meV_per_atom": 125}, "notes_on_the_results": {"notes": ["By their coarse meshes of k-points, the list's energies can be several meV off.", "The magnetic order is undecided, since the lowest states are too close to rank with confidence. One of them has a net moment of 0.3 μB per formula unit, and the values are for another. Spins are parallel out to 6.91 Å, and opposed in all of the Ti–Ti pairs at 6.97 Å and in none at 7.98 Å. The spins form alternating (001) layers, 6.6 Å apart. DFT often gives a metal weak moments that the real one lacks, so this one's may not be real.", "This is the lowest state found from five collinear starts. The list's distances and energies, per Ti, are from rougher runs with fewer k-points, on the structure relaxed from parallel spins. With the two compared states relaxed and with the full k-points, this state lies 3.7 meV per Ti below parallel spins."]}}